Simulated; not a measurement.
{"property": "core-level binding energies and their shifts (XPS)", "surface": "amorphous Si₂N₂O with 1.7 NH₂, 3.4 OH and 3.4 NH per nm²", "species": "MeCHO (acetaldehyde), adsorbed whole. Its O is bonded to 1 Si of the surface; 1 of its C is bonded to 1 N of the surface. It accepts 1 hydrogen bond.", "structure_from": "r²SCAN+rVV10 in our DFT code relaxed it, after a search with a learned potential. It's the lowest structure found in which the adsorbate stays whole, but the search also met a lower product of a reaction. In that functional it lies at -1.25 eV from the clean slab and the free adsorbate.", "series": ["Core levels after adsorption of aldehydes and ketones on amorphous Si₂N₂O with 1.7 NH₂, 3.4 OH and 3.4 NH per nm², changing the groups on the carbonyl"], "slab": "The slab was cut from a glass that learned NEP potentials quenched from the melt, and that r²SCAN+rVV10 relaxed to zero stress. Its lower part is held, and the cut bonds there are capped with H. The learned PET-MAD-S 1.6 annealed both the glass and the slab's top, and r²SCAN+rVV10 then chose among several forms. Here its cell has 38 N, 19 O, 35 Si, 28 H and 2 C in all, on 1.18 nm², which makes 0.85 of the added species per nm². This is one patch of 1.2 nm² of one glass, whose sites differ from each other and from other patches'. Its top has tetrahedra that share an edge, which may be unusually reactive. The clean face is metastable, as a rearranged form of a slab of 115 atoms lies about 2.6 eV lower in r²SCAN+rVV10.", "definition": "A binding energy is the energy that takes one electron out of that atom's core shell, with the other electrons relaxed and the nuclei held, as in the main line of an X-ray photoelectron spectrum (XPS). It counts from the clean face's vacuum level, with the substrate's own lines held where they are on the clean face, as spectra are aligned in practice. A measured spectrum counts from the sample's Fermi level, and so lies several eV lower, so it's the distances between the lines here, the substrate's included, that compare with one. A shift is this line less the other, so that a positive one is a higher binding energy. Its initial-state part is the change in the depth of the shell's Kohn–Sham level without a hole, and its final-state part is the rest, which is negative where the hole is better screened. Satellites, multiplets and vibrations are left out.", "method": "Plane-wave PAW DFT in VASP 6.6.1, in r²SCAN, HSE06 and PBEsol, all on that one structure, with a cutoff of 450 eV, real-space projectors, Gaussian smearing of 0.05 eV, the Γ point, and the Coulomb kernel cut off across the vacuum. The PAW files are N_GW, O, Si_GW, H and C. Each energy is the difference of two self-consistent total energies, with and without the hole (ΔSCF). The hole is spherical and has no spin, and the rest of the core is frozen. The runs have no spin. The electron leaves the slab. Our own classical correction turns the thin slab, with a hole in every cell, into a thick solid with one hole. It treats the hole as a charge in a layered dielectric (after Komsa and Pasquarello, Phys. Rev. Lett. 110, 095505, 2013), whose permittivity is the slab's own answer to a field in r²SCAN. With a hole the bands' fillings are held, with few or no empty bands, so VASP's warnings of too few bands and of their order are expected. The energy is minimised until a step gains under 3 meV, or for at most 16 steps (twice, if those still gain over 30), in PBEsol from the ground state's orbitals, and then in each other functional from the last one's. That aims at the state which grows out of the ground state, though where the hole pulls an empty level down, electrons can drift into it. Charges are Bader's, from critic2, and count the hole's own. They're only a rough guide to a shift, since a hole makes its atom's basin swell, and the border between two atoms of one element moves easily. So a species' gain of Bader electrons overstates what the hole draws from the slab, most of all where its atom is bonded to the surface. A bond here is a distance within about 0.4 Å of the sum of two covalent radii.", "scale": "The calculation gives only differences, so each functional is made to match one measured line of each element, which no shift depends on: O 1s at 539.9 eV in H2O gas (as given by Ozaki et al., 2016); C 1s at 290.84 eV in CH4 gas (as given by Wang and Chong, 2025); Si 2p3/2 at 107.1 eV in SiH4 gas (our estimate from the 107.3 eV that Ozaki et al., 2016 give for Si 2p, which we take for the doublet's centre); N 1s at 405.52 eV in NH3 gas (as given by Jana and Herbert, 2023).", "known_errors": "Our lab check was on OH, water and small molecules on oxides, half of them on TiO₂. r²SCAN missed 14 measured shifts between two lines of one element in one sample by 0.30 eV on average, or 11% of their mean size (HSE06 by 0.31 eV and PBEsol by 0.29 eV), and by 1.1 at most, and had the right sign in 14 of the 14 of 0.2 eV or more. It missed 4 distances between lines of unlike elements by 0.34 eV on average, or 0.16% (HSE06 by 0.26 eV and PBEsol by 0.53 eV), and by 0.5 at most. That met our own marks. It had no case like this one, with such a species on this sort of substrate, so these values' errors may be larger. On the molecules by which we chose the PAW files, r²SCAN's shifts differed on average from those of all-electron PySCF, whose whole core relaxes, by 0.03 eV for O (2%; 8 molecules; 0.05 eV in the final-state part alone), 0.05 eV for C (1%; 10 molecules; 0.03 eV in the final-state part alone), 0.18 eV for Si (7%; 6 molecules; 0.11 eV in the final-state part alone) and 0.04 eV for N (1%; 8 molecules; 0.02 eV in the final-state part alone). In tests on a few insulators and semiconductors, a line moved by 0.03 eV on average and 0.16 at most with the holes twice as far apart, at the same coverage (21 holes, in PBEsol); by 0.03 eV on average and 0.10 at most with a thicker slab (9 holes, in PBEsol); by 0.01 eV on average and 0.08 at most with a finer k-mesh (15 holes, in PBEsol); by 0.03 eV on average and 0.13 at most with a cutoff of 600 eV and exact projectors (9 holes, in r²SCAN). Between our thin slabs of one compound, the distance of the substrate's own lines from each other varies by up to about 0.4 eV (0.7 in SrTiO₃). No shift of a surface species from a free molecule was checked against measurements, and such a one also has the error of the face's vacuum level. The lines are for this coverage, and include the field of the species in the other cells. In three PBEsol tests outside metals, a quarter of the coverage moved a line by 0.14 to 0.37 eV, or 14 to 27% of the species' change to the vacuum level. A line also depends on its structure: bonds 0.02 Å shorter moved one molecule's Hf 4f by 0.22 eV.", "substrate": {"about": "Its own lines are of a hole on one atom near the clean slab's middle, which is only 5 Å under its outermost atoms, moved by their initial-state shifts to the mean of that element's atoms there.", "binding_energy_eV": {"Si 2p3/2": {"r²SCAN": 106.66, "HSE06": 106.7, "PBEsol": 106.46}, "N 1s": {"r²SCAN": 402.2, "HSE06": 402.26, "PBEsol": 402.29}, "O 1s": {"r²SCAN": 536.35, "HSE06": 536.32, "PBEsol": 536.35}}, "standard_deviation_of_those_atoms'_levels_in_r²SCAN_eV": {"Si": 0.25, "N": 0.28, "O": 0.31}, "electronic_permittivity_in_the_slab's_middle_in_r²SCAN": 3.3, "change_of_the_vacuum_level_from_the_clean_face's_in_r²SCAN_eV": -0.34}, "lines": [{"line": "O 1s", "atom": "O1", "which_is": "O in MeCHO, bonded to C, and to Si of the surface", "atoms_like_it_with_itself": 1, "bond_lengths_ang": {"C": [1.42], "surface Si": [1.7]}, "hydrogen_bonds": ["accepted from O, 1.96 Å from the H"], "height_over_the_clean_face's_outermost_heavy_atom_ang": -0.4, "binding_energy_eV": {"r²SCAN": 537.01, "HSE06": 537.01, "PBEsol": 537.05}, "shifts": [{"from": "the substrate's own line", "eV": {"r²SCAN": 0.65, "HSE06": 0.69, "PBEsol": 0.7}, "initial-state_part_in_r²SCAN_eV": 0.39, "final-state_part_in_r²SCAN_eV": 0.26}, {"from": "free MeCHO's O bonded to C", "eV": {"r²SCAN": -1.45, "HSE06": -1.45, "PBEsol": -1.51}, "initial-state_part_in_r²SCAN_eV": 0.21, "final-state_part_in_r²SCAN_eV": -1.66}], "in_r²SCAN": {"bader_charge_without_and_with_the_hole_e": [-1.36, -0.79], "species'_gain_of_bader_electrons_with_the_hole": 0.29, "correction_for_the_hole's_images_already_included_eV": 2.72}}, {"line": "C 1s", "atom": "C2", "which_is": "C in MeCHO, bonded to H, O and C, and to N of the surface", "atoms_like_it_with_itself": 1, "bond_lengths_ang": {"H": [1.09], "O": [1.42], "C": [1.51], "surface N": [1.47]}, "height_over_the_clean_face's_outermost_heavy_atom_ang": 0.4, "binding_energy_eV": {"r²SCAN": 292.7, "HSE06": 292.78, "PBEsol": 292.63}, "shifts": [{"from": "free MeCHO's C bonded to H, O and C", "eV": {"r²SCAN": -1.36, "HSE06": -1.39, "PBEsol": -1.39}, "initial-state_part_in_r²SCAN_eV": 0.39, "final-state_part_in_r²SCAN_eV": -1.75}], "in_r²SCAN": {"bader_charge_without_and_with_the_hole_e": [0.89, -0.25], "species'_gain_of_bader_electrons_with_the_hole": 0.66, "correction_for_the_hole's_images_already_included_eV": 2.83}}, {"line": "C 1s", "atom": "C3", "which_is": "C in MeCHO, bonded to 3 H and C", "atoms_like_it_with_itself": 1, "bond_lengths_ang": {"H": [1.09, 1.09, 1.09], "C": [1.51]}, "height_over_the_clean_face's_outermost_heavy_atom_ang": 0.9, "binding_energy_eV": {"r²SCAN": 290.19, "HSE06": 290.22, "PBEsol": 290.13}, "shifts": [{"from": "free MeCHO's C bonded to 3 H and C", "eV": {"r²SCAN": -1.28, "HSE06": -1.28, "PBEsol": -1.35}, "initial-state_part_in_r²SCAN_eV": -0.13, "final-state_part_in_r²SCAN_eV": -1.15}], "in_r²SCAN": {"bader_charge_without_and_with_the_hole_e": [0.0, -1.11], "species'_gain_of_bader_electrons_with_the_hole": 0.21, "correction_for_the_hole's_images_already_included_eV": 2.94}}, {"line": "Si 2p3/2", "atom": "Si4", "which_is": "surface Si bonded to O and 3 N, and to O of the species", "atoms_like_it_with_itself": 1, "bond_lengths_ang": {"O": [1.65], "N": [1.8, 1.83, 2.09], "species O": [1.7]}, "height_over_the_clean_face's_outermost_heavy_atom_ang": -2.0, "binding_energy_eV": {"r²SCAN": 107.33, "HSE06": 107.39, "PBEsol": 107.08}, "shifts": [{"from": "the substrate's own line", "eV": {"r²SCAN": 0.66, "HSE06": 0.68, "PBEsol": 0.62}, "initial-state_part_in_r²SCAN_eV": 0.72, "final-state_part_in_r²SCAN_eV": -0.06}], "in_r²SCAN": {"bader_charge_without_and_with_the_hole_e": [3.13, 3.07], "correction_for_the_hole's_images_already_included_eV": 2.55}}, {"line": "N 1s", "atom": "N5", "which_is": "surface N bonded to 2 H and Si, and to C of the species", "atoms_like_it_with_itself": 1, "bond_lengths_ang": {"H": [1.02, 1.02], "Si": [2.09], "species C": [1.47]}, "hydrogen_bonds": ["donated to N, 2.39 Å from the H", "donated to N, 2.09 Å from the H"], "height_over_the_clean_face's_outermost_heavy_atom_ang": -0.6, "binding_energy_eV": {"r²SCAN": 404.82, "HSE06": 404.9, "PBEsol": 404.78}, "shifts": [{"from": "the substrate's own line", "eV": {"r²SCAN": 2.62, "HSE06": 2.64, "PBEsol": 2.48}, "initial-state_part_in_r²SCAN_eV": 1.92, "final-state_part_in_r²SCAN_eV": 0.7}], "in_r²SCAN": {"bader_charge_without_and_with_the_hole_e": [-1.36, -1.33], "correction_for_the_hole's_images_already_included_eV": 2.72}}], "agreement_of_the_functionals": {"shifts_whose_sign_they_agree_on": 6, "shifts_whose_sign_they_disagree_on": 0, "their_mean_span": "0.07 eV, or 5% of the shifts' mean size"}, "clean_face's_top_atoms'_binding_energies_in_r²SCAN_eV": ["O bonded to H and Si, 1.0 Å deep: 537.09", "O bonded to H and Si, 0.4 Å deep: 537.96", "N bonded to H and 2 Si, 1.9 Å deep: 402.54", "N bonded to H and 2 Si, 1.5 Å deep: 403.23", "Si bonded to O and 3 N, 3.4 Å deep: 106.54", "Si bonded to O and 3 N, 2.1 Å deep: 107.15", "N bonded to 2 H and Si, 0.0 Å deep: 403.89", "Si bonded to 4 N, 2.6 Å deep: 106.60", "Si bonded to 4 N, 3.4 Å deep: 106.84", "Si bonded to 3 O and N, 1.8 Å deep: 107.29", "N bonded to 3 Si, 2.8 Å deep: 402.23", "O bonded to 2 Si, 2.8 Å deep: 536.64"], "structure": {"about": "In Å, with z along the outward normal. The atoms with lines are numbered, and the rest of the species and the slab's nearest atoms follow.", "cell_ang": [[10.922, 0.0, 0.0], [0.068, 10.791, 0.0], [0.0, 0.0, 23.0]], "atoms": ["O1 0.00 0.00 0.00", "C2 0.83 -0.85 0.79", "C3 2.01 -0.09 1.35", "Si4 0.00 -0.75 -1.52", "N5 1.19 -1.86 -0.21", "H 1.66 0.70 2.01", "H 2.57 0.37 0.54", "H 2.66 -0.76 1.91", "H 0.23 -1.31 1.58", "H 0.85 -2.79 0.02", "H 2.19 -1.87 -0.40", "O -1.06 -2.00 -1.70", "N 1.27 -0.64 -2.80", "N -0.87 0.64 -2.35", "H -0.05 1.95 -0.15", "Si 0.27 0.58 -3.57", "H -1.72 -2.96 1.07", "O -0.36 2.73 -0.64", "O 3.70 2.65 -0.71", "H 3.79 -2.29 -1.37", "N 3.87 -1.29 -1.50", "H 5.45 1.11 0.13", "N -1.35 -3.63 0.41", "Si -1.71 -3.42 -1.26", "Si -1.27 2.28 -1.92", "H 3.01 3.21 -1.09", "N 5.54 0.86 -0.84", "Si 3.03 -0.74 -2.91", "Si 4.58 1.86 -1.85", "O 2.72 -4.94 0.00", "O 3.19 -3.71 -2.35", "H 1.83 -5.30 -0.02", "Si 5.49 -0.79 -1.17"]}, "run_times": ["the ground state of a slab in VASP, in PBEsol and then r²SCAN and then HSE06, with its answer to a field (122 atoms): 862 s on 16 vCPUs (AMD EPYC).", "a core hole of a slab in VASP, in PBEsol and then r²SCAN and then HSE06, 5 runs (122 atoms): 495 to 654 s each on 16 vCPUs (AMD EPYC, Intel Xeon)."]}